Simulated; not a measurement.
{"conductor": "Mo (bcc)", "boundary": "Σ9 (114)[1-10] symmetric tilt boundary", "disorientation_deg": 38.9, "guest": "Ru", "series": ["The resistance that guests add to the Σ9 (114)[1-10] symmetric tilt boundary of Mo (bcc)", "The resistance that Ru adds to conductors' grain boundaries"], "method": "Landauer transmission at zero bias between two semi-infinite perfect crystals, from plane-wave PAW DFT in our DFT code, in r²SCAN, PBEsol and LAK (the meta-GGA of Lebeda, Aschebrock and Kümmel), all on one structure. The junction's potential comes from a slab of 66 atoms, with about 15 Å or more of each crystal, k-points that span 38 Å or more, a Gaussian smearing of 0.1 eV and no search for lower electronic states. Each crystal's potential comes from a bulk run of its own. The plane waves fade out smoothly around 450 eV in r²SCAN, 360 eV in PBEsol and 570 eV in LAK. The conductance per area, G, is averaged over the electrons' energies at 300 K, with the atoms at rest, and is summed over 1,431 inequivalent k-points in r²SCAN, which the program refined. With G₁ and G₂ the perfect crystals' ballistic conductances, the specific resistance is 1/G − (1/G₁ + 1/G₂)/2, a formula that takes the arriving electrons' directions to be randomised. 1 fΩ m² is 10⁻¹⁵ Ω m². Those sizes and methods are of the cell with 4.75 guests per nm². The clean boundary has the same cutoffs, in its own repeat.", "structure_found_by": "The clean boundary is flat, ordered and at 0 K. 4,079 trials on interatomic potentials, ranked by the learned potential PET-MAD, proposed its forms. r²SCAN relaxed the best in a periodic bicrystal, whose boundaries are about 14 Å apart, and this is the lowest that ended soundly, or the simplest that ties with it. It was then set between two perfect crystals at r²SCAN's lattice, which were held at the offset of that bicrystal's grains, and r²SCAN relaxed the 20 Å between them again, in a slab with about 7 Å or more of each. At 1.19 guests per nm², a learned potential proposed the guest's sites, r²SCAN relaxed 7 of them, and the lowest sound one was taken. Each denser cell starts from that site in a smaller repeat, with no new search, so it needn't be the lowest form at its coverage, and whether it would form wasn't calculated. Every cell was relaxed as a bicrystal with guests at one of its two boundaries, whose grains could part and slide, and then between perfect crystals as the clean one was. The guests are an ordered array, and not a random one. The dilute guest had no moment over 0.1 μB, so no cell has spin.", "tests": "On 15 ordered grain boundaries in 11 conductors, 25 Å of each crystal in the slab changed the resistance by at most 0.5%. Relaxing a region about 10 Å thicker around each of those boundaries changed its resistance by at most 2%. As a second code, SIESTA with TBtrans repeated 200 of our smaller ordered boundaries in PBEsol, on the same structures and by the same formula. Of those, 95 had a guest, and 183 were drawn at random. It gave no result on 2 more. Our DFT code's whole resistance differed from SIESTA's by a median 1.3%, and by at most 20%. In seven null tests, in which the guest was the host's own atom in a shaken supercell, the resistance came within 1.5% of the clean boundary's, and our margin for a real change is twice that. Without the refined run, what the guests add in the main method moved by a median 0.2% of the clean boundary's resistance, and by at most 3%, in 51 cells of 19 cases. A null test at copper's coherent twin was then 3.6% off, so without that run the margin is 7% at a boundary that reflects under a tenth.", "lab_check": "We found no usable measurement of what a known amount of an impurity adds to a boundary's resistance. On elemental metals' clean boundaries this method missed its lab check, as in earlier studies, since real polycrystals resisted up to several times as much.", "the_dilute_site": {"about": "In r²SCAN, PBEsol and RPBE, on r²SCAN's structures, scaled to each method's lattice, at a fixed length and at 0 K. A negative energy favours the boundary over the guest's lowest site in the bulk. In 20 tests, twice the area moved such an energy by about 0.04 eV on average (3 to 6% of the mean size), and by 0.2 eV at most. The lab check above isn't of these energies.", "sort": "in place of Mo", "distance_from_the_boundary's_plane_A": 0.08, "segregation_energy_eV": {"r²SCAN": -1.17, "PBEsol": -1.11, "RPBE": -1.06}}, "by_coverage": [{"guests_per_nm2": 1.19, "guests'_spacing_along_their_rows_and_between_those_A": [8.9, 9.4], "doubts": ["Some of these results are doubtful; see the notes after them."], "results": {"r²SCAN": {"specific_resistance_fOhm_m2": 0.922, "conductance_per_fOhm_m2": 0.5763, "perfect_crystal's_ballistic_conductance_per_fOhm_m2": 1.23, "percent_of_channels_reflected": 53.1, "program's_estimate_of_the_k_sum's_error_in_the_conductance_percent": 0.8}, "PBEsol": {"specific_resistance_fOhm_m2": 0.869, "conductance_per_fOhm_m2": 0.6038, "perfect_crystal's_ballistic_conductance_per_fOhm_m2": 1.27, "percent_of_channels_reflected": 52.5, "program's_estimate_of_the_k_sum's_error_in_the_conductance_percent": 0.7}, "LAK": {"specific_resistance_fOhm_m2": 0.987, "conductance_per_fOhm_m2": 0.5461, "perfect_crystal's_ballistic_conductance_per_fOhm_m2": 1.18, "percent_of_channels_reflected": 53.9, "program's_estimate_of_the_k_sum's_error_in_the_conductance_percent": 0.9}}, "clean_boundary's_specific_resistance_fOhm_m2": {"r²SCAN": 0.891, "PBEsol": 0.839, "LAK": 0.959}, "added_resistance_fOhm_m2": {"r²SCAN": 0.031, "PBEsol": 0.029, "LAK": 0.028}, "added_as_percent_of_the_clean": {"r²SCAN": 4, "PBEsol": 4, "LAK": 3}, "agreement": "The change is within our margin of 3% in some of the methods.", "in_r²SCAN": {"guest's_neighbours_within_1.25_times_its_shortest_bonds_A": {"Mo": [2.49, 2.56, 2.66, 2.66, 2.66, 2.66, 2.66, 2.93, 2.93, 3.01, 3.01]}, "widening_over_the_clean_boundary_A": -0.04, "grains'_slide_from_the_start_A": 0.03, "largest_change_in_a_distance_under_3.5_A_from_the_start_A": 0.04, "guest's_Bader_charge_e": -1.05}, "notes_on_the_results": {"doubts": ["In r²SCAN and PBEsol and LAK this cell or the clean one lacks the second, refined self-consistent run, so their difference is less sure."]}}, {"guests_per_nm2": 2.37, "guests'_spacing_along_their_rows_and_between_those_A": [5.2, 8.1], "doubts": ["Some of these results are doubtful; see the notes after them."], "results": {"r²SCAN": {"specific_resistance_fOhm_m2": 0.911, "conductance_per_fOhm_m2": 0.5798, "perfect_crystal's_ballistic_conductance_per_fOhm_m2": 1.23, "percent_of_channels_reflected": 52.8, "program's_estimate_of_the_k_sum's_error_in_the_conductance_percent": 0.8}, "PBEsol": {"specific_resistance_fOhm_m2": 0.868, "conductance_per_fOhm_m2": 0.6036, "perfect_crystal's_ballistic_conductance_per_fOhm_m2": 1.27, "percent_of_channels_reflected": 52.4, "program's_estimate_of_the_k_sum's_error_in_the_conductance_percent": 0.8}, "LAK": {"specific_resistance_fOhm_m2": 0.965, "conductance_per_fOhm_m2": 0.5526, "perfect_crystal's_ballistic_conductance_per_fOhm_m2": 1.18, "percent_of_channels_reflected": 53.3, "program's_estimate_of_the_k_sum's_error_in_the_conductance_percent": 0.7}}, "clean_boundary's_specific_resistance_fOhm_m2": {"r²SCAN": 0.891, "PBEsol": 0.839, "LAK": 0.959}, "added_resistance_fOhm_m2": {"r²SCAN": 0.02, "PBEsol": 0.029, "LAK": 0.006}, "added_as_percent_of_the_clean": {"r²SCAN": 2, "PBEsol": 3, "LAK": 1}, "agreement": "The change is within our margin of 3% in some of the methods.", "in_r²SCAN": {"guest's_neighbours_within_1.25_times_its_shortest_bonds_A": {"Mo": [2.49, 2.54, 2.65, 2.65, 2.66, 2.67, 2.69, 2.92, 2.92, 2.98, 3.0]}, "widening_over_the_clean_boundary_A": -0.06, "grains'_slide_from_the_start_A": 0.19, "largest_change_in_a_distance_under_3.5_A_from_the_start_A": 0.42, "guest's_Bader_charge_e": -1.04}, "notes_on_the_results": {"doubts": ["In r²SCAN and PBEsol and LAK this cell or the clean one lacks the second, refined self-consistent run, so their difference is less sure."]}}, {"guests_per_nm2": 4.75, "guests'_spacing_along_their_rows_and_between_those_A": [4.5, 4.7], "doubts": ["Some of these results are doubtful; see the notes after them."], "results": {"r²SCAN": {"specific_resistance_fOhm_m2": 0.845, "conductance_per_fOhm_m2": 0.603, "perfect_crystal's_ballistic_conductance_per_fOhm_m2": 1.23, "percent_of_channels_reflected": 51.0, "program's_estimate_of_the_k_sum's_error_in_the_conductance_percent": 0.7}, "PBEsol": {"specific_resistance_fOhm_m2": 0.816, "conductance_per_fOhm_m2": 0.6231, "perfect_crystal's_ballistic_conductance_per_fOhm_m2": 1.27, "percent_of_channels_reflected": 50.8, "program's_estimate_of_the_k_sum's_error_in_the_conductance_percent": 0.7}, "LAK": {"specific_resistance_fOhm_m2": 0.892, "conductance_per_fOhm_m2": 0.5759, "perfect_crystal's_ballistic_conductance_per_fOhm_m2": 1.18, "percent_of_channels_reflected": 51.4, "program's_estimate_of_the_k_sum's_error_in_the_conductance_percent": 0.7}}, "clean_boundary's_specific_resistance_fOhm_m2": {"r²SCAN": 0.891, "PBEsol": 0.839, "LAK": 0.959}, "added_resistance_fOhm_m2": {"r²SCAN": -0.045, "PBEsol": -0.024, "LAK": -0.066}, "added_as_percent_of_the_clean": {"r²SCAN": -5, "PBEsol": -3, "LAK": -7}, "agreement": "The change is within our margin of 3% in some of the methods.", "in_r²SCAN": {"guest's_neighbours_within_1.25_times_its_shortest_bonds_A": {"Mo": [2.5, 2.51, 2.64, 2.64, 2.65, 2.65, 2.71, 2.91, 2.92, 3.01, 3.01]}, "widening_over_the_clean_boundary_A": -0.14, "grains'_slide_from_the_start_A": 0.13, "largest_change_in_a_distance_under_3.5_A_from_the_start_A": 0.22, "guest's_Bader_charge_e": -1.02}, "notes_on_the_results": {"doubts": ["In r²SCAN and PBEsol and LAK this cell or the clean one lacks the second, refined self-consistent run, so their difference is less sure."]}}], "the_boundary": {"about": "In r²SCAN, for the clean boundary in the periodic bicrystal. A bond joins atoms within 3.8 Å. An atom is disturbed if its neighbours lie, as a root mean square, over a tenth of the shortest bond from their places in either grain.", "lattice_constants_A": [3.151, 3.151, 3.151], "energy_J_m2": 2.092, "excess_volume_A3_per_A2": 0.28, "repeat's_area_A2": 21.1, "the_boundary's_plane_is": "no mirror or glide plane", "disturbed_atoms_per_nm2": 28.5, "net_bonds_missing_per_nm2": 14.2, "shortest_distances_A": {"bicrystal": {"Mo–Mo": 2.55}, "bulk": {"Mo–Mo": 2.73}}}, "structure_at_4.75_guests_per_nm2": {"guest's_place_among_the_atoms_between_counted_from_0": 13, "repeat_in_the_plane_A": [[4.4559, 0.0, 0.0], [-2.2279, 4.7262, 0.0]], "lower_crystal": {"fills_the_heights_below_A": 3.948, "vectors_A": [[-4.4559, 0.0, 0.0], [-2.2279, -4.7262, 0.0], [2.2279, 2.1005, 0.7426]], "atoms_A": [["Mo", -1.115, 3.728, 6.547]]}, "atoms_between_A": [["Mo", 3.341, 2.148, 4.318], ["Mo", 1.113, 4.247, 5.05], ["Mo", 1.113, 1.62, 5.803], ["Mo", -1.115, 3.721, 6.538], ["Mo", 3.341, 1.091, 7.303], ["Mo", 1.113, 3.199, 8.018], ["Mo", 1.113, 0.563, 8.78], ["Mo", -1.115, 2.674, 9.491], ["Mo", 3.341, 0.027, 10.287], ["Mo", 1.113, 2.176, 10.969], ["Mo", -1.115, 4.202, 11.745], ["Mo", 3.341, 1.665, 12.366], ["Mo", 1.112, 3.796, 13.647], ["Ru", 1.113, 1.089, 13.669], ["Mo", 3.34, 1.688, 14.969], ["Mo", -1.115, 4.218, 15.597], ["Mo", 1.112, 2.192, 16.368], ["Mo", 3.34, 0.045, 17.048], ["Mo", -1.116, 2.694, 17.844], ["Mo", 1.112, 0.584, 18.557], ["Mo", 1.112, 3.22, 19.318], ["Mo", 3.34, 1.112, 20.032], ["Mo", -1.116, 3.743, 20.798], ["Mo", 1.112, 1.642, 21.533], ["Mo", 1.112, 4.27, 22.286], ["Mo", 3.34, 2.172, 23.018]], "upper_crystal": {"fills_the_heights_above_A": 23.388, "vectors_A": [[4.4559, 0.0, 0.0], [2.2279, 4.7262, 0.0], [-2.2279, -2.1005, 0.7426]], "atoms_A": [["Mo", 3.34, 1.127, 20.046]]}}, "run_times": ["r²SCAN relaxation between two leads, in our DFT code, 2 runs (44 atoms): 60 to 149 s each on 16 vCPUs (AMD EPYC).", "r²SCAN relaxation of a bicrystal and its third vector, in our DFT code (144 atoms): 221 s on 32 vCPUs (AMD EPYC).", "r²SCAN relaxation of a bicrystal and its third vector, in our DFT code (144 atoms): 19 s on one H200.", "r²SCAN relaxation between two leads, in our DFT code, 2 runs (88 to 176 atoms): 359 to 390 s each on 32 vCPUs (AMD EPYC, Intel Xeon).", "r²SCAN transmission in our DFT code (264 atoms): 470 s on one H100.", "PBEsol transmission in our DFT code (264 atoms): 503 s on one H100.", "LAK transmission in our DFT code (264 atoms): 580 s on one H100.", "r²SCAN transmission in our DFT code, 2 runs (66 atoms): 941 to 2,286 s each on 16 vCPUs (Intel Xeon, Intel Xeon 6975P-C).", "PBEsol transmission in our DFT code, 2 runs (66 atoms): 440 to 2,638 s each on 16 vCPUs (AMD EPYC, AMD EPYC 9755).", "LAK transmission in our DFT code, 2 runs (66 atoms): 818 to 4,572 s each on 16 vCPUs (AMD EPYC, Intel Xeon).", "r²SCAN relaxation of a bicrystal and its third vector, in our DFT code, 4 runs (36 to 72 atoms): 40 to 272 s each on 16 vCPUs (AMD EPYC, Intel Xeon, Intel Xeon Platinum 8488C).", "r²SCAN transmission in our DFT code (132 atoms): 2,138 s on 32 vCPUs (AMD EPYC).", "PBEsol transmission in our DFT code (132 atoms): 1,217 s on 32 vCPUs (AMD EPYC).", "LAK transmission in our DFT code (132 atoms): 3,000 s on 32 vCPUs (Intel Xeon)."]}